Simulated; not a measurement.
{"formula": "Ca3V2O7", "space_group": "Cm", "property": "effective masses", "method": {"name": "r²SCAN+U without spin–orbit coupling or phonons, as the bare bands' conductivity masses, averaged over each edge's carriers at 300 K", "program": "The DFT code and BoltzTraP2 26.3.1"}, "notes": ["A carrier's mass is the harmonic mean over directions.", "The distance to the next band is the least at one k-point, among the states within 0.1 eV of the edge.", "The moments are held in their order, which a real crystal may have lost at 300 K. Another order, even of nearly the same energy, can halve or double a heavy mass.", "Values are capped at 50 mₑ. A heavier mass is only rough, and the interpolation's noise can make it far too light.", "These masses can depend strongly on the U, and with the same U two codes differed by a quarter in one of our tests. Real carriers in such a crystal may hop as small polarons, which are left out.", "The remaining notes are on the crystal's structure and ground state.", "r²SCAN+U can choose the wrong magnetic order, or give one to a crystal that really has none.", "A U can give moments to a compound with one d electron that really has none, as it does the metal SrVO₃, and VO₂, whose ions really pair.", "With a U, an order of the d orbitals can distort a crystal far more than it really does."], "caution": "Some of these results are doubtful; see the notes after them.", "structure": {"cell": {"a": 5.411, "b": 18.909, "c": 5.419, "beta": 90.22}, "sites": [["Ca", "2a", 0, 0, 0], ["Ca", "2a", 0.4846, 0, 0.5001], ["Ca", "4b", 0.001, 0.1842, 0.9358], ["Ca", "4b", 0.4817, 0.1842, 0.4367], ["V", "4b", 0.4898, 0.4004, 0.4637], ["V", "4b", 0.4926, 0.0995, 0.9645], ["O", "2a", 0.5592, 0, 0.9596], ["O", "2a", 0.925, 0, 0.4532], ["O", "4b", 0.0535, 0.1968, 0.4839], ["O", "4b", 0.211, 0.389, 0.6861], ["O", "4b", 0.2121, 0.0846, 0.7478], ["O", "4b", 0.2722, 0.0849, 0.2475], ["O", "4b", 0.2738, 0.3897, 0.1859], ["O", "4b", 0.4316, 0.1967, 0.9781]], "relaxed_in": "r²SCAN+U (U = 1 eV on V)", "starting_structure": "a calculated one from the Materials Project"}, "values": {"electron_mass_mₑ": 3.4, "electron_masses_by_direction_mₑ": {"at 43° from the normal to the ab plane": 2.0, "along b": 2.9, "at 43° from a": 22}, "electron_density_of_states_mass_mₑ": 4.3, "effective_density_of_conduction_states_at_300_K_per_cm3": 2.2e+20, "distance_to_the_next_conduction_band_of_its_spin_eV": 0.01, "hole_mass_mₑ": 6.9, "hole_masses_by_direction_mₑ": {"at 44° from c": 2.6, "at 44° from the normal to the bc plane": 27, "along b": "over 50"}, "hole_density_of_states_mass_mₑ": 8.0, "effective_density_of_valence_states_at_300_K_per_cm3": 5.7e+20, "distance_to_the_next_valence_band_of_its_spin_eV": 0.18}, "ground_state": {"method": "r²SCAN+U", "program": "dft", "energy_above_hull_meV_per_atom": 13, "magnetic_order": "antiferromagnetic"}, "notes_on_the_results": {"notes": ["Holes: 2.57 mₑ at 44° from c, 26.8 at 44° from the normal to the bc plane and 140 along b, with a harmonic mean of 6.91. Their density-of-states mass, with all bands and valleys, is 8.04 mₑ. At the edge's own wavevector, the next band of its spin lies 0.32 eV lower. Among the states within 0.1 eV of the edge, that vertical distance falls to about 0.18 eV.", "The gap of these bands, 0.61 eV, is well under HSE06's, 2.07, but HSE06 can overstate the gaps of such compounds, so either may be the nearer.", "The magnetic cell is twice as large as the crystal's primitive cell. That folds the bands, so the next band can be the same one, brought from another wavevector.", "The remaining notes are on the crystal's structure and ground state.", "The crystal's structure is within 0.1 Å of space group Cmc2_1.", "The crystal's relaxation began in space group Cmc2_1 with 24 atoms in the primitive cell, and didn't keep that symmetry."], "on_the_method": {"known_error": "We have no test on magnets or on bands as narrow as its electrons' and holes', whose masses depend strongly on the functional and the U, and whose real carriers often hop as small polarons."}}, "run_times": {"this_property": ["r²SCAN+U single point with band energies, 5 runs (48 atoms, 96 k-points, spin-polarised): from 12 min (bands at 61 k-points) to 34 min (bands at 320 k-points) on 16 vCPUs, summing to 99 min.", "BoltzTraP2, band interpolation and Boltzmann transport (48 atoms, 16 bands, 518 irreducible k-points): 7 s on 4 vCPUs (Intel Xeon).", "Together these used 26 vCPU-hours."]}}